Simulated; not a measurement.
{"formula": "Bi4SnTe7", "space_group": "P-3m1", "property": "lattice thermal conductivity", "of": {"temperature_K": 600}, "method": {"name": "the phonons' Boltzmann equation with three-phonon, four-phonon and isotope scattering, and wave-like tunnelling between branches, on forces from r²SCAN+rVV10", "program": "The DFT code, phono3py 4.13 and FourPhonon 1.3, with our own scripts for the force constants", "known_error": "In our tests near 300 K, some in PBEsol, crystals that were too anharmonic for this method or had imaginary modes came out at 0.3 to 4 times the measured value."}, "notes": ["The crystal is taken as perfectly ordered, and any mixing of its elements on one kind of site, as in a solid solution, would usually lower the conductivity, and greatly if their masses differ widely.", "An element's sites are numbered in the order in which the structure lists them.", "Wavevectors q are in the reciprocal axes of the conventional cell.", "The vibrations are calculated without spin–orbit coupling, which can shift them with such heavy atoms.", "The remaining notes are on the crystal's structure and ground state.", "Without spin–orbit coupling, the gap in r²SCAN+rVV10 of a compound of Pb, Bi or Po can be far wider than the real one, as it is in PbTe and Bi₂Te₃.", "With spin–orbit coupling a gap in r²SCAN+rVV10 is usually too narrow, so it needn't be nearer the real one than the gap without."], "caution": "Some of these results are doubtful; see the notes after them.", "values": {"conductivity_W_per_m_K": null}, "structure": {"cell": {"a": 4.407, "c": 24.574}, "sites": [["Bi", "2d", "1/3", "2/3", 0.159], ["Bi", "2d", "1/3", "2/3", 0.4172], ["Sn", "1a", 0, 0, 0], ["Te", "1b", 0, 0, 0.5], ["Te", "2c", 0, 0, 0.2281], ["Te", "2d", "1/3", "2/3", 0.6523], ["Te", "2d", "1/3", "2/3", 0.9246]], "relaxed_in": "r²SCAN+rVV10", "starting_structure": "a calculated one from the Materials Project"}, "ground_state": {"method": "r²SCAN+rVV10", "program": "dft", "energy_above_hull_meV_per_atom": 1, "magnetic_order": "none"}, "notes_on_the_results": {"notes": ["The conductivity isn't settled, since in displacements as large as thermal motion's at 600 K the cubic forces are 31.3% of the harmonic ones, and we trust force constants of the lattice at rest only up to 30%. Its phonons' widths are on average 6.2% of their frequencies. The fitted force constants give no imaginary phonon.", "Much of the heat would pass by tunnelling between modes, which this method overestimates in a crystal of weakly bound layers, chains or molecules. The solution itself came to 0.71 W/(m K), as a mean over directions. That and the figures below may be far off, and count as no values. In our tests, crystals that were too anharmonic mostly came out at 0.4 to 0.9 times their measured conductivities, but CuI at 4 times. The force constants were fitted to the forces in 90 randomly displaced supercells, with Born charges found by perturbation theory with r²SCAN.", "By direction, the solution came to 0.88 W/(m K) in the plane of a and b, and 0.36 along c. The lowest isn't settled, since much of it is tunnelling between modes, which this method overestimates across weakly bound layers or chains.", "The heat capacity is 1.20 MJ/(m³ K). In displacements as large as classical thermal motion's, the cubic forces are 31% of the harmonic ones. The strongest bonds set that figure, which says little of a loosely held atom. Over all the modes, most of which carry little heat, the phonons' widths are on average 6.2% of their frequencies, and would be 4.0% without four-phonon scattering. Four-phonon collisions make 14% of the scattering of those that carry the heat.", "Half of the heat is carried by phonons below 24 cm⁻¹, and nine tenths below 82, in a spectrum that reaches 144. Half is carried by free paths of over 12 nm, in modes that hold 1.4% of the heat capacity. Half is carried by phonons that are faster than 1.2 km/s, and half by those that live longer than 8.2 ps. These medians follow whichever modes still carry the heat, so more scattering can raise them.", "By frequency, in steps of 20 cm⁻¹ from zero, the shares of the heat are 42, 32, 12, 3, 4 and 4%, with 3% above 120. By branch, counted from the lowest at each wavevector, the first 6 carry 23, 15, 10, 8, 13 and 5%, and the other 30 together 25%.", "These are the 8 modes with the largest shares of the heat on this mesh of 675 wavevectors, each with its number of equivalent wavevectors, its frequency, speed and lifetime, and their joint share: branch 5 at q = (1/15, 0, 0), ×6, 18 cm⁻¹, 3.0 km/s, 16 ps, 4.9%; branch 1 at q = (1/15, 0, 0), ×6, 10 cm⁻¹, 1.9 km/s, 29 ps, 3.5%; branch 5 at q = (0, 1/15, 1/3), ×6, 18 cm⁻¹, 2.2 km/s, 24 ps, 3.5%; branch 2 at q = (1/15, 0, 1/3), ×6, 9 cm⁻¹, 1.2 km/s, 76 ps, 3.1%; branch 1 at q = (1/15, 0, 1/3), ×6, 9 cm⁻¹, 1.1 km/s, 85 ps, 3.0%; branch 2 at q = (1/15, 0, 0), ×6, 10 cm⁻¹, 1.8 km/s, 23 ps, 2.6%; branch 3 at q = (0, 0, 1/3), ×2, 10 cm⁻¹, 2.0 km/s, 63 ps, 2.6%; branch 1 at q = (0, 1/15, 1/3), ×6, 11 cm⁻¹, 1.9 km/s, 23 ps, 2.4%. The modes nearest Γ also stand for the longer waves that the mesh misses, so their shares, and those of the lowest frequencies, depend on the mesh.", "It would be 14% higher without four-phonon scattering, the same with one isotope of each element, and 1% lower by relaxation times, which treat every collision as resisting the flow. Tunnelling between modes gives 28% of it, or 0.20 W/(m K), which is left out of the shares of the heat above. Our own correction for the longest sound waves, which phono3py's mesh samples poorly, gives 8% of the conductivity. In grains of 100 nm, whose walls scatter every phonon, it is 0.61 W/(m K), or 86% as much. Of the heat in those grains, tunnelling aside, half is carried below 29 cm⁻¹ and nine tenths below 90, and the lowest three branches carry 44%. Tunnelling isn't calculated again for the mean values without four-phonon scattering, with one isotope of each element and in grains, but is held at 0.20 W/(m K).", "By the fitted force constants, the lowest optical mode at Γ is 15 cm⁻¹, moving the atoms mostly perpendicular to c, with 56% of its kinetic energy on Bi (35% on Bi2 and 21% on Bi1) and 38% on Te (15% on Te3); and the lowest mode of the waves that double the cell, at A, is 10 cm⁻¹, moving the atoms mostly perpendicular to c, with 44% of its kinetic energy on Bi (43% on Bi1), 44% on Te (22% on Te4 and 21% on Te2) and 13% on Sn. Under 40 cm⁻¹ the fit can be off by tens of cm⁻¹, and can hide a weak instability.", "At 600 K its phonons are strongly damped. Heat then also shifts their frequencies, which is left out, and can change the value by a third or more.", "A separate calculation of its harmonic spectrum, by frozen waves, found no imaginary mode at its own wavevectors."]}, "run_times": {"this_property": ["Drawing of randomly displaced supercells: 1 s on 4 vCPUs (AMD EPYC).", "r²SCAN+rVV10 single point, 94 runs: from 11 s (48 atoms, 4 k-points) to 2.0 min (60 atoms, 6 k-points) on 16 vCPUs (AMD EPYC), summing to 38 min.", "r²SCAN DFPT permittivity and Born charges with their ground state (12 atoms, 144 k-points, 288-point k-mesh for the density and further k-points of its own for the field's response): 96 s on 16 vCPUs (AMD EPYC).", "phono3py and FourPhonon, phonon Boltzmann transport with three-phonon scattering and randomly sampled four-phonon processes, after a fit of force constants to given forces (12 atoms, 675 three-phonon q-points): 5.8 min on 16 vCPUs (Intel Xeon).", "Together these used 12 vCPU-hours."]}}